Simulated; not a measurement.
{"formula": "BaTcF6", "space_group": "R-3", "property": "electric field gradients and quadrupole couplings", "method": {"name": "r²SCAN", "program": "dft", "known_error": "In our tests on 74 crystals, none a known magnet or with a U, 83 quadrupole couplings lay typically 10% from the measured ones, but small ones can be far off, and in four salts with nearly degenerate d orbitals Fe's Mössbauer splittings were mostly 1.6 to 3 times too large."}, "notes": ["The gradients are for atoms at rest. Vzz is the tensor's principal value of largest size. A coupling is the size of eQVzz/h, for the isotope's tabulated quadrupole moment Q (Stone, IAEA, INDC(NDS)-0833, 2021).", "The gradients are those of the magnetic state, whose order, uneven filling of the orbitals or slight distortion can give a site a gradient or an asymmetry that the structure's symmetry forbids. Where it makes a site's atoms differ, the largest is given. An NQR line leaves out the hyperfine field of that order, which would split it.", "The remaining notes are on the crystal's structure and ground state.", "r²SCAN can choose the wrong magnetic order, or give one to a crystal that really has none."], "caution": "The crystal's structure or ground state is in some doubt; see the notes after the results.", "values": {"sites": {"Ba": {"Vzz_1e21_V_per_m2": 4.62, "asymmetry": 0.0, "Vzz_axis": "along c", "isotope": "137Ba", "quadrupole_coupling_size_MHz": 26.4, "highest_NQR_line_MHz": 13.2}, "Tc": {"Vzz_1e21_V_per_m2": -2.69, "asymmetry": 0.0, "isotope": "99Tc", "quadrupole_coupling_size_MHz": 8.39, "highest_NQR_line_MHz": 1.4}, "F": {"Vzz_1e21_V_per_m2": 10.5, "asymmetry": 0.3}}}, "structure": {"cell": {"a": 7.385, "c": 7.293}, "sites": [["Ba", "3a", 0, 0, 0], ["Tc", "3b", 0, 0, 0.5], ["F", "18f", 0.0691, 0.2326, 0.6644]], "relaxed_in": "r²SCAN", "starting_structure": "a guess, made by putting other elements into another crystal's structure, and relaxing or resizing it with learned potentials"}, "ground_state": {"method": "r²SCAN", "program": "dft", "energy_above_hull_meV_per_atom": 0, "magnetic_order": "ferromagnetic", "kind_of_order_is_decided_in_this_method": false}, "notes_on_the_results": {"notes": ["The remaining notes are on the crystal's structure and ground state.", "Learned potentials relaxed some other structures of this formula and put them higher, and DFT didn't calculate them, so one may still be lower.", "The magnetic order is undecided, since the lowest states are too close to rank with confidence.", "The gap depends on the order: in r²SCAN and on the same k-points, another state, with opposed spins and no net moment, has a gap that is 0.06 eV wider.", "Without a U, the gap in r²SCAN of a compound with moments on an open d shell can be several times too narrow."]}, "run_times": {"this_property": ["r²SCAN single point with electric field gradients (8 atoms, 432 k-points, spin-polarised): 61 s on 4 vCPUs (Intel Xeon)."]}}